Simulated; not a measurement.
{"subject": "Segregation of Ti to the coincidence interface of Rh(111) with TiN(001)", "series": ["Guests at the coincidence interface of Rh(111) with TiN(001), in which the guest changes", "Ti at the interfaces of Rh (fcc), in which the other material or the faces that meet changes"], "method": "Plane-wave PAW r²SCAN, at a cutoff of 510 eV, with no spin–orbit coupling, zero-point energy or entropy. The periodic cell has 184 sites and one guest for every 1.00 nm² of the interface, 9.7 Å from its images. Its size is fixed, and its second interface, whose atoms are held, is 13.3 Å away across the Rh. The learned potential PET-MAD proposed forms at the interface from 47 starts. r²SCAN relaxed 9 of those forms, mostly the likeliest to be lowest. The perfect crystal, in a cell of 108 sites, was searched likewise. The starts had the guest both on sites and in holes, and an atom that it replaces goes to the perfect crystal. A guest beside a vacancy wasn't tried, and a large one may lie lower there. Nor was it tried on the sites of the TiN or inside that, where it may lie lower. Relaxations ran to 0.015 eV/Å, looser than the program's default, on 4 k-points with a Gaussian smearing of 0.25 eV. Each energy is a single point on 25 k-points, at a smearing of 0.15 eV, with a search for lower electronic states, extrapolated to no smearing. In those the program solves a few k-points and interpolates to the rest, which isn't its default, and the search's trials take a coarser mesh. The other cells' meshes are about as dense. The other methods are such single points on r²SCAN's lowest structures, scaled to their own volume of Rh: PBEsol (480 eV, lengths × 0.9943) and RPBE (480 eV, lengths × 1.0142). Neighbours are an element's atoms up to 1.25 times as far as its nearest. A segregation energy is a form's energy less that of the guest's lowest form in the perfect crystal, so a negative one means that the interface binds it. Whether the guest would dissolve or precipitate isn't tested.", "known_errors": "In our tests on 6 cases at interfaces, twice the area moved the lowest segregation energy by 0.04 eV on average (8% of the mean size, and at most 0.11 eV), and the change in the work of separation by 0.07 eV on average (8% of the mean size, and at most 0.18 eV). Harder searches on other potentials found a form over 0.05 eV lower, in the bulk or at the interface, in none of 20 random cases, and on the faces in 4 of 20. None of those tests had a compound wire or SiO2. ", "lab_check": "Too few measurements could be compared to pass or fail our segregation energies at interfaces. Against the only one, a loosely measured enthalpy at Al's interface with Al₂O₃, r²SCAN bound the guest too weakly, by 57% of the measured size.", "clean_interface": {"method": "r²SCAN", "surface_cells_of_wire_and_partner": [16, 11], "angle_between_their_shortest_lattice_vectors_deg": 4.3, "wire_strain_percent": 0, "partner_principal_strains_percent": [2.4, -0.8], "wire_thickness_A": 13.3, "partner_thickness_A": 8.7, "wire_atoms_in_a_full_layer": 16, "wire_atoms_added_at_the_interface": 0, "wires_outer_layers": [{"atoms": 16, "spacing_from_the_partners_first_layer_A": 2.33}], "pairs_across_the_interface": {"Rh-N": {"shortest_A": 2.12, "within_2.56_A": {"pairs_per_nm2": 5.0, "mean_A": 2.19}}, "Rh-Ti": {"shortest_A": 2.45, "within_3.62_A": {"pairs_per_nm2": 45.0, "mean_A": 2.95}}}, "work_of_separation_J_m2": 2.17, "work_of_parting_one_layer_within_the_wire_J_m2": 3.82, "found_by": "learned potentials' searches over translations and the number of the wire's atoms, with the lowest forms relaxed in r²SCAN. The orientation and termination were chosen, and the interface was kept sharp."}, "in_the_perfect_crystal": [{"form": "in place of Rh", "r²SCAN": {"site_without_the_guest": {"neighbours": "12 Rh at a mean 2.69 Å", "Voronoi_volume_A3": 13.7}, "guest_to_neighbours_A": {"Rh": [2.67, 2.68, 2.68, 2.68, 2.68, 2.68, 2.68, 2.68, 2.68, 2.68, 2.68, 2.68]}, "guest_Voronoi_volume_A3": 13.5, "largest_move_of_the_host_A": 0.03, "guest_Bader_charge_e": 1.56, "guest_Hirshfeld_moment_muB": 0.0}, "PBEsol": {"guest_Hirshfeld_moment_muB": 0.0}, "RPBE": {"guest_Hirshfeld_moment_muB": 0.0}}], "at_the_interface": [{"form": "in place of Rh, 3.3 Å from the plane", "such_places_per_nm2": 1.0, "r²SCAN": {"site_without_the_guest": {"neighbours": "12 Rh at a mean 2.71 Å", "Voronoi_volume_A3": 14.1}, "guest_to_neighbours_A": {"Rh": [2.58, 2.61, 2.66, 2.67, 2.68, 2.68, 2.69, 2.73, 2.73, 2.75, 2.82, 2.83]}, "guest_Voronoi_volume_A3": 13.9, "largest_move_of_the_host_A": 0.04, "guest_Bader_charge_e": 1.56, "guest_Hirshfeld_moment_muB": 0.0, "segregation_energy_eV": -0.14}, "PBEsol": {"guest_Hirshfeld_moment_muB": 0.0}, "RPBE": {"guest_Hirshfeld_moment_muB": 0.0}}, {"form": "in place of Rh, 3.4 Å from the plane", "such_places_per_nm2": 1.0, "r²SCAN": {"site_without_the_guest": {"neighbours": "12 Rh at a mean 2.70 Å", "Voronoi_volume_A3": 13.8}, "guest_to_neighbours_A": {"Rh": [2.62, 2.63, 2.65, 2.67, 2.68, 2.68, 2.69, 2.7, 2.71, 2.72, 2.74, 2.75]}, "guest_Voronoi_volume_A3": 13.7, "largest_move_of_the_host_A": 0.04, "guest_Bader_charge_e": 1.56, "guest_Hirshfeld_moment_muB": 0.0, "segregation_energy_eV": -0.11}}, {"form": "in place of Rh, 3.4 Å from the plane (the tightest site)", "such_places_per_nm2": 1.0, "r²SCAN": {"site_without_the_guest": {"neighbours": "12 Rh at a mean 2.68 Å", "Voronoi_volume_A3": 13.6}, "guest_to_neighbours_A": {"Rh": [2.63, 2.64, 2.65, 2.66, 2.66, 2.66, 2.67, 2.68, 2.69, 2.7, 2.72, 2.73]}, "guest_Voronoi_volume_A3": 13.5, "largest_move_of_the_host_A": 0.07, "guest_Bader_charge_e": 1.56, "guest_Hirshfeld_moment_muB": 0.0, "segregation_energy_eV": -0.06}}, {"form": "in place of Rh, 3.2 Å from the plane (the roomiest site)", "such_places_per_nm2": 1.0, "r²SCAN": {"site_without_the_guest": {"neighbours": "12 Rh at a mean 2.73 Å", "Voronoi_volume_A3": 14.4}, "guest_to_neighbours_A": {"Rh": [2.63, 2.64, 2.65, 2.66, 2.67, 2.68, 2.7, 2.75, 2.76, 2.78, 2.78, 2.83]}, "guest_Voronoi_volume_A3": 14.1, "largest_move_of_the_host_A": 0.12, "guest_Bader_charge_e": 1.56, "guest_Hirshfeld_moment_muB": 0.0, "segregation_energy_eV": -0.05}}, {"form": "in place of Rh, 3.3 Å from the plane", "such_places_per_nm2": 1.0, "r²SCAN": {"site_without_the_guest": {"neighbours": "12 Rh at a mean 2.71 Å", "Voronoi_volume_A3": 14.1}, "guest_to_neighbours_A": {"Rh": [2.61, 2.64, 2.66, 2.66, 2.67, 2.7, 2.71, 2.73, 2.75, 2.76, 2.77, 2.77]}, "guest_Voronoi_volume_A3": 13.9, "largest_move_of_the_host_A": 0.07, "guest_Bader_charge_e": 1.56, "guest_Hirshfeld_moment_muB": 0.0, "segregation_energy_eV": -0.04}}, {"form": "in place of Rh, 3.3 Å from the plane", "such_places_per_nm2": 1.0, "r²SCAN": {"site_without_the_guest": {"neighbours": "12 Rh at a mean 2.72 Å", "Voronoi_volume_A3": 14.2}, "guest_to_neighbours_A": {"Rh": [2.61, 2.63, 2.65, 2.67, 2.68, 2.68, 2.71, 2.74, 2.77, 2.78, 2.79, 2.81]}, "guest_Voronoi_volume_A3": 14.0, "largest_move_of_the_host_A": 0.06, "guest_Bader_charge_e": 1.56, "guest_Hirshfeld_moment_muB": 0.0, "segregation_energy_eV": -0.04}}], "lowest_form": {"segregation_energy_eV": {"r²SCAN": -0.14, "PBEsol": -0.17, "RPBE": -0.14}, "agreement": "The methods agree on the sign. In r²SCAN, PBEsol and RPBE the interface binds the guest. They span 0.03 eV, or 18% of the largest."}, "cohesion": {"method": "The cell is parted between its two materials by 13 Å of vacuum, with a dipole correction, and relaxed. The change in the work of separation is the guest's energy on the faces less that in its lowest form at the interface (Rice and Wang's measure), so a positive one strengthens it and a negative one embrittles it. This is ideal brittle parting, with no plasticity, and it matters only as far as the guest gathers there. r²SCAN relaxed 3 of the potential's forms on the faces. The two materials stay joined at the cell's second interface.", "lab_check": "This sort missed its lab check, of the sign of a guest's effect on adhesion. With the guest in the lowest form that counted on either face, r²SCAN (in some cases r²SCAN+rVV10) had the right sign in 12 of 13 cases where it lowers a measured adhesion, and in 6 of 11 where it raises one (3 of 11 before we found values on oxides' faces unsound, and stopped counting them). With the guest kept on the wire's face those were 9 of 13 and 9 of 11. Most of the measurements are loose, and a bare face can be far more reactive than a real one.", "doubts": ["Some of these results are doubtful; see the notes after them."], "with_the_guest_on_the_face_of_the_wire": {"form": "in place of Rh, 2.1 Å beneath the outermost plane of the face of Rh", "r²SCAN": {"site_without_the_guest": {"neighbours": "12 Rh at a mean 2.68 Å", "Voronoi_volume_A3": 13.5}, "guest_to_neighbours_A": {"Rh": [2.58, 2.59, 2.59, 2.66, 2.66, 2.67, 2.67, 2.67, 2.67, 2.74, 2.75, 2.75]}, "guest_Voronoi_volume_A3": 13.4, "largest_move_of_the_host_A": 0.03, "guest_Bader_charge_e": 1.57, "guest_Hirshfeld_moment_muB": 0.02, "change_in_work_function_eV": -0.04, "segregation_energy_eV": -0.36}, "PBEsol": {"guest_Hirshfeld_moment_muB": 0.0}, "RPBE": {"guest_Hirshfeld_moment_muB": 0.0}, "change_in_work_of_separation_eV_per_guest": {"r²SCAN": -0.23, "PBEsol": -0.17, "RPBE": -0.2}, "at_this_coverage": {"r²SCAN": {"J_m2": -0.04, "percent_of_the_clean_work": -1.7}}, "agreement": "The methods agree on the sign. In r²SCAN, PBEsol and RPBE it lowers the work of separation of the interface. They span 0.06 eV, or 26% of the largest."}, "with_the_guest_on_the_face_of_the_other_material": {"form": "added, 1.5 Å beyond the outermost plane of the face of TiN", "r²SCAN": {"guest_to_neighbours_A": {"N": [1.97, 1.97], "Ti": [2.46, 2.46]}, "largest_move_of_the_host_A": 0.26, "guest_Bader_charge_e": 0.8, "guest_Hirshfeld_moment_muB": 0.36, "change_in_work_function_eV": -0.15, "segregation_energy_eV": 4.75}, "PBEsol": {"guest_Hirshfeld_moment_muB": 0.0}, "RPBE": {"guest_Hirshfeld_moment_muB": 0.0}, "change_in_work_of_separation_eV_per_guest": {"r²SCAN": 4.89, "PBEsol": 4.72, "RPBE": 4.49}, "at_this_coverage": {"r²SCAN": {"J_m2": 0.78, "percent_of_the_clean_work": 36.1}}, "agreement": "The methods agree on the sign. In r²SCAN, PBEsol and RPBE it raises the work of this parting, which isn't the easiest. They span 0.40 eV, or 8% of the largest."}, "notes_on_the_results": {"doubts": ["In r²SCAN, on the faces, the cell without the guest is magnetic, which may be an artefact."]}}, "structure": {"about": "The lowest form at the interface, relaxed in r²SCAN, in Å, from the guest outwards. The interface is normal to z.", "cell": [[-2.687, 9.309, 0.0], [-10.749, 0.0, 0.0], [0.408, 1.382, 21.998]], "atoms": "Ti 0.00 0.00 0.00; Rh 1.39 -0.78 2.03; Rh -1.30 -2.27 -0.02; Rh -2.66 0.03 -0.04; Rh -1.32 2.32 0.03; Rh 1.35 -2.31 -0.15; Rh 2.67 0.04 -0.25; Rh 1.31 2.34 -0.20; Rh 0.07 1.55 2.24; Rh -1.32 0.80 -2.26; Rh 0.01 -1.52 -2.29; Rh 1.32 0.79 -2.37; Rh -1.43 -0.76 2.32; Rh 2.68 1.55 1.94; Rh -2.65 -1.51 -2.28; Rh -0.02 -3.08 2.34; Rh 2.66 -1.53 -2.38; Rh -0.02 3.11 -2.34; Rh -2.78 1.60 2.28; Ti 0.44 -0.88 4.38; Rh 4.01 -0.77 1.94; Rh 2.74 -3.09 1.98; Rh 1.39 3.91 1.96; Rh 0.03 -4.60 -0.02; Rh -2.77 -3.12 2.01; Rh 4.02 -2.30 -0.25; Rh 0.00 4.64 -0.17; Rh -4.03 -2.32 -0.21; Rh -4.12 -0.80 2.02; Rh -4.02 2.35 -0.13; Rh -1.31 -3.85 -2.28; N 0.79 1.23 4.43; Rh 4.03 2.33 -0.23; Rh -3.99 0.81 -2.30; Rh -2.66 3.13 -2.26; Rh 1.33 -3.87 -2.32; Rh -1.29 3.88 2.32; Rh 2.68 3.11 -2.38; Rh -1.30 -0.75 -4.50; Rh 4.03 0.79 -2.38; N -1.63 -0.48 4.46; Rh 0.00 1.57 -4.57; Rh 1.34 -0.76 -4.60; Ti -1.29 1.67 4.43; Ti 2.93 0.73 4.26; N 2.53 -1.33 4.54; Rh -5.37 0.00 -0.22; N 0.07 -3.00 4.46; Rh -2.70 -4.65 -0.18; Rh -2.66 1.59 -4.49; Ti -2.03 -2.59 4.36; Rh 0.03 -3.09 -4.58; Rh 2.68 1.58 -4.58; Ti 1.23 3.30 4.34; Ti -3.75 0.00 4.34; N -0.91 3.78 4.44; N -3.33 2.06 4.43; Rh 4.03 3.88 1.99; Ti 2.17 -3.43 4.35; Rh -5.42 1.54 2.01; Rh -4.10 3.89 2.03; Rh -2.64 -3.07 -4.47; Rh -4.01 -3.86 -2.37; Rh -4.00 -0.75 -4.48; Rh 4.01 -3.86 -2.38; Rh 5.39 -1.53 -2.38; Rh 4.01 -0.75 -4.55; Rh -1.33 3.90 -4.57; Rh 1.33 3.90 -4.57; Rh 2.68 -3.08 -4.61; N 3.26 2.93 4.53; Ti 4.61 -1.77 4.22; Rh 5.37 -3.09 1.96; N -4.09 -2.15 4.58; N 0.44 -0.88 6.52; Rh -5.35 3.12 -2.34; Ti 0.81 1.23 6.54; N 4.96 0.38 4.55; Ti -3.01 4.21 4.37; Ti -1.64 -0.47 6.56; Rh 0.00 0.00 -6.80; N -1.27 1.66 6.52; Rh 5.38 -4.62 -0.24; Ti 2.53 -1.31 6.54; Rh -2.65 0.04 -6.63; Rh -3.99 3.91 -4.47; N 2.89 0.80 6.52; Rh -5.36 1.57 -4.51; Rh 4.03 3.90 -4.52; Rh -1.32 -2.30 -6.71; Ti 0.07 -3.00 6.56; Rh 1.36 2.36 -6.76; Rh 2.71 0.05 -6.78; N -2.01 -2.57 6.54; Rh -1.36 2.33 -6.80; N 4.24 -3.85 4.55; Rh 1.36 -2.32 -6.85; N 1.18 3.34 6.49; Ti -5.45 2.59 4.33; N -3.72 -0.03 6.53; Ti -0.91 3.78 6.54; Ti -3.36 2.07 6.57; Rh 5.36 -3.08 -4.53; N 2.15 -3.42 6.52; Ti 3.27 2.91 6.54; Ti -4.08 -2.13 6.56; Rh -4.00 -2.31 -6.60; Rh -3.99 2.36 -6.61; Rh 4.03 2.35 -6.70; N 4.60 -1.73 6.56; Rh 4.03 -2.27 -6.79; Ti 4.95 0.39 6.54; Rh 0.00 -4.64 -6.79; N -5.06 4.64 4.57; N -2.98 4.19 6.53; Rh -2.65 -4.63 -6.59; Rh -5.36 0.01 -6.65; Rh 2.70 -4.63 -6.79; Ti 4.25 -3.85 6.54; Ti 0.44 -0.85 8.64; Ti 6.31 -4.22 4.26; N 0.81 1.24 8.67; N -5.42 2.50 6.54; N -1.64 -0.45 8.69; Ti -1.27 1.67 8.63; N 3.62 5.04 6.56; Rh 1.41 0.85 -8.93; N 2.52 -1.31 8.69; Ti 2.89 0.78 8.66; N 0.07 -2.99 8.68; Rh -1.31 0.76 -9.12; Ti -2.00 -2.58 8.69; Rh 0.03 -1.62 -9.14; Ti 1.18 3.33 8.61; Rh -2.68 -1.52 -8.78; Ti -3.71 -0.03 8.69; Rh 0.06 3.13 -8.92; N -0.91 3.78 8.67; Ti -5.07 4.63 6.58; Ti 2.15 -3.40 8.64; N -3.35 2.08 8.70; Rh 2.74 -1.41 -9.11; Rh -3.99 0.80 -8.75; N 3.25 2.91 8.69; Rh 5.36 -4.62 -6.72; Rh -1.41 -3.86 -8.98; N -4.08 -2.16 8.73; Rh -2.73 3.09 -9.09; Rh 4.15 0.85 -9.05; Ti 4.60 -1.75 8.70; Rh 1.39 -3.95 -9.09; N 4.96 0.38 8.71; Rh 2.74 3.18 -9.11; Ti -2.99 4.19 8.66; Rh -3.99 -3.84 -8.74; N 4.23 -3.85 8.69; Rh 5.46 -1.51 -8.86; Ti -5.42 2.50 8.68; Ti 3.62 5.04 8.69; Rh 4.07 -3.76 -9.14; Rh -5.33 3.14 -8.73; N 0.44 -0.83 10.74; Ti 0.79 1.30 10.79; N -1.26 1.69 10.76; Ti -1.60 -0.48 10.84; N -5.06 4.62 8.73; Ti 2.50 -1.31 10.77; N 2.89 0.76 10.76; N 1.17 3.34 10.63; Ti 0.11 -3.02 10.80; N -1.98 -2.56 10.78; N -3.71 -0.04 10.72; N 2.14 -3.38 10.74; Ti -0.86 3.80 10.79; Ti -3.30 2.06 10.87; Ti 3.19 2.89 10.80; Ti -4.11 -2.10 10.89; N 4.59 -1.79 10.77; Ti 4.94 0.42 10.83; N -2.96 4.21 10.79; Ti 4.22 -3.92 10.78; N -5.46 2.48 10.81; N 3.60 5.00 10.80; Ti -5.08 4.63 10.87"}, "run_times": ["relaxations with the learned potential PET-MAD, which propose the guest's sites, 3 runs (108 to 184 atoms): 91 to 302 s each on 16 vCPUs (AMD EPYC, Intel Xeon).", "r²SCAN relaxation, 4 runs (108 to 109 atoms): 135 to 463 s each on 8 vCPUs (AMD EPYC, Intel Xeon).", "r²SCAN single point, with a search for lower electronic states, in the DFT code, 2 runs (108 to 184 atoms): 35 to 170 s each on one H200.", "r²SCAN single point, with a search for lower electronic states, in the DFT code, 2 runs (108 to 184 atoms): 442 to 2,589 s each on 16 vCPUs (AMD EPYC).", "PBEsol stresses of the perfect crystal, for its lattice, in the DFT code (1 atoms): 6 s on 16 vCPUs (AMD EPYC).", "PBEsol single point, with a search for lower electronic states, in the DFT code (108 atoms): 244 s on 16 vCPUs (AMD EPYC).", "PBEsol single point, with a search for lower electronic states, in the DFT code, 4 runs (108 to 185 atoms): 25 to 59 s each on one H100.", "RPBE stresses of the perfect crystal, for its lattice, in the DFT code (1 atoms): 5 s on 16 vCPUs (AMD EPYC).", "RPBE single point, with a search for lower electronic states, in the DFT code (108 atoms): 301 s on 16 vCPUs (AMD EPYC).", "RPBE single point, with a search for lower electronic states, in the DFT code, 3 runs (108 to 184 atoms): 24 to 46 s each on one H200.", "r²SCAN relaxation, 14 runs (184 to 185 atoms): 294 to 1,161 s each on 16 vCPUs (AMD EPYC, AMD EPYC 9755, Intel Xeon).", "r²SCAN single point, with a search for lower electronic states, in the DFT code, 8 runs (184 to 185 atoms): 52 to 218 s each on one H100.", "PBEsol single point, with a search for lower electronic states, in the DFT code, 2 runs (184 atoms): 29 to 42 s each on one H200.", "RPBE single point, with a search for lower electronic states, in the DFT code, 3 runs (184 to 185 atoms): 32 to 56 s each on one H100.", "r²SCAN relaxation (184 atoms): 18 s on one H200.", "r²SCAN relaxation (184 atoms): 21 s on one H100."]}